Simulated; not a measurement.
{"formula": "La2Ru3", "space_group": "Fdd2", "property": "optical response and colour of a metal", "method": {"name": "r²SCAN", "program": "dft", "known_error": "In our tests on 21 metals, its reflectance near 633 nm missed the measured one by 4 percentage points in the median, but by 19 to 28 in copper, TiN and AuAl₂, and in an earlier test by 38 in VN."}, "notes": ["The spectrum is that of independent particles, without local fields or spin–orbit coupling. The free electrons' damping isn't calculated, but taken as 0.1 eV. The transitions between bands are smeared by 0.1 eV, and their lifetimes, which would smooth peaks and dips, are left out.", "A reflectance is a flat surface's at normal incidence, and the colour is that of its mirror reflection in daylight. They and ε are means over polarisations. The film is free-standing and has that mean ε, and the sunlight is AM1.5G. The sphere is far smaller than the wavelength, and a value for a range is a mean over photon energy.", "r²SCAN misplaces the f levels of La, so the transitions from or to them are unreliable.", "The lowest plasmon is taken as the first energy at which ε₁ rises through zero with an ε₂ under 2, or under 5 if that zero is sharp. The strongest peak of energy loss can lie far higher. Over 8 eV ε₁ often grazes zero, so the plasmon can be many eV wide, and another zero could have counted. Its energy hasn't been tested against measurement."], "caution": "The crystal's structure or ground state is in some doubt; see the notes after the results.", "structure": {"cell": {"a": 10.444, "b": 15.145, "c": 5.643}, "sites": [["La", "16b", 0.0842, 0.2045, 0], ["Ru", "8a", 0, 0, 0.268], ["Ru", "16b", 0.094, 0.1288, 0.4605]], "relaxed_in": "r²SCAN", "starting_structure": "a calculated one from the Alexandria database"}, "values": {"unscreened_plasma_energy_of_free_electrons_eV": 1.61, "least_unscreened_plasma_energy_over_polarisations_eV": 1.13, "polarisation_of_plasmon_and_onset": "along a", "lowest_plasmon_eV": 9.82, "interband_onset_eV": null, "reflectance_percent": {"450 nm": 58, "550 nm": 59, "633 nm": 59, "650 nm": 59}, "permittivity_at_633_nm": {"ε1": 3.1, "ε2": 31}, "interband_ε2": {"0.5 eV": 86, "0.75 eV": 46, "1 eV": 40, "1.25 eV": 38, "1.5 eV": 39, "2 eV": 30, "3 eV": 21, "5 eV": 8.8}, "colour_CIELAB": {"L*": 81, "a*": 0, "b*": 1, "C*": 1}, "sunlight_absorbed_by_an_opaque_piece_percent": 40, "daylight_through_a_10_nm_film_percent": 15, "width_of_hyperbolic_range_eV": 0.0, "absorption_of_a_small_sphere_in_water_um2_per_um3": {"400 to 700 nm": 9.9, "700 to 1350 nm": 3.3}, "mean_interband_ε2_from_800_to_2500_nm": 46}, "ground_state": {"method": "r²SCAN", "program": "dft", "energy_above_hull_meV_per_atom": 27, "magnetic_order": "none"}, "notes_on_the_results": {"notes": ["The free electrons' plasma energy is 1.61 eV (1.8 along a, 1.8 along b and 1.1 along c). The plasmon is given for light polarised along a, where the crystal conducts best. That polarisation's ε₁ first rises through zero at 0.81 eV, but with an ε₂ of 40 that is too damped to count as a plasmon. The lowest zero that is sharp, or has little loss, is the plasmon at 9.82 eV.", "For light polarised along a, the ε₂ of the transitions between bands is already over 1 at 0.3 eV, the lowest energy that is looked at, so no onset is given. A clear window, in which it stays under 1 just above the plasmon, is looked for only where the plasmon lies under 5 eV.", "At 633 nm, by axis, ε is 1.2 + 26i along a, −5.3 + 37i along b and 13 + 28i along c. Depending on the polarisation, it reflects 57% along a, 66% along b and 55% along c, a contrast of 11 points.", "The absorption of a small sphere of it in water has no strong, clear peak between 0.5 and 5 eV, but rises to 58 μm² per μm³ by 5 eV. The sphere's plasmon needs ε₁ near −3.5 and a small ε₂.", "From 1.51 eV to 3.24 eV, ε₁ is negative for one polarisation and positive for another, and that is the widest of several such stretches. But to count as hyperbolic it has to be larger in size than ε₂ in both, and no such range is 0.05 eV wide. Within that stretch it comes nearest at 2.29 eV, where ε is 1.4 + 24i along a, −8.6 + 31i along b and 7.5 + 27i along c.", "The remaining notes are on the crystal's structure and ground state.", "Another structure of this formula, one from Alexandria in space group Cmce, lies 14 meV per atom below the crystal."]}, "run_times": {"this_property": ["r²SCAN single point with independent-particle optics (10 atoms, 324 k-points, 213 bands, k·p interpolation between the k-points): 6.5 min on 4 vCPUs (Intel Xeon)."]}}